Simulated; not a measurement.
{"kind": "the pinning of a ferroelectric domain wall by a point defect", "material": "LiNbO₃", "phase": "the lithium niobate structure (R3c, on hexagonal axes), whose non-polar parent is R-3c", "condition": "on its own relaxed lattice", "wall": "180° wall on (11-20), the Y wall", "defect": "Mg in place of Li, with a charge of +1", "site": "at (0.25, 0.25, 0.25) of the non-polar parent's rhombohedral cell", "method": "Plane-wave PAW DFT at 0 K, with no applied field and no zero-point energy, in our DFT code, whose builds are named with the runs below. The main method is r²SCAN+rVV10, on whose forces the structures were relaxed. The periodic cell has 220 sites and two walls, and is 28 Å long. Its vectors are held at the clean cell's, midway through a step. The defect repeats every 8.9 Å along the wall, one to 82 Å², and every energy is for that area. A uniform background balances its charge, with no correction. Its images make a charged sheet, whose field can attract a wall that is more polarisable than a domain. One wall was put at 4 places, 2.6 Å apart. At each, the defect began on its own site, wherever the switching had carried that, and its diffusion wasn't searched. Deep in a domain the defect lies 9.0 Å or more from either wall. Each time DFT relaxed it, the learned potential PET-MAD then relaxed 11 shaken copies, and DFT tried the lowest other forms that it found, and those from the wall's other places, if any. Switching carries the defect along, and a wall that leaves it behind wasn't calculated. A wall's stated distance leaves out any slide or lean of under a fifth of a step. At its lowest place, the host's moves and any empty site count from a clean cell whose wall lies only about there, which can shift them by 0.1 Å or more. A climbing elastic band joins each place to the next. It began on the clean wall's path, and on another too where PET-MAD found a lower one from other orders of the moving rows. The values in r²SCAN, PBEsol, LDA and HSE06 are single points on the main method's structures, stretched to each one's own lattice, which tend to agree better than separate relaxations would. A step has separate humps for Li's and Nb's crossings, and the LDA's higher one can differ from the main method's, so no barrier is given in the LDA, and its energies at the bands' tops may lie under its own tops. Our DFT code's energies are on a shifted 2×2×1 k-mesh, at a cutoff of 540 eV (510 in HSE06). Its search for lower electronic states was on for each of those points, which were closed shells, without spin.", "numerical_checks": "For 55 cases in AlN, GaN and ZnO, a cell of 1.5 or 2 times the area, with longer columns, changed 54 bindings by 0.012 eV on average (7% of their mean size, and 0.15 eV at most, though some under 0.04 eV rose by half or more), and one by 0.22 eV, or 46% (GaN's N vacancy with a charge of +3, which took another form in the wider cell). But the barrier through the defect, less the clean wall's, fell in 46 of the 47 that have one, on average by about 100% of its mean size, and in nine enough to change its sign. For three defects in PbTiO₃, at 2.25 times the area, those two changes were 27% and 87%. For six at HfO₂'s Pbca wall, at twice the area, they were 7% and 104%, and for a charged vacancy the second changed sign. At another of HfO₂'s (010) walls three bindings fell by 8 to 38%, most for a charged vacancy that had held the wall partway through a step. So barriers, and such bindings, hold only for the cell that is named. Other walls of fluorites, and the niobates, hadn't been compared so. In 16 cases VASP's bindings on the same structures differed by 4% on average. Three times as many shaken copies changed none of 15 defects in AlN, HfO₂ and PbTiO₃ by over 1 meV, but shakes can miss a lower form altogether. Only fluorites can have had such starts, and the method says if they did. ", "series": ["The 180° wall on (11-20), the Y wall, in LiNbO₃, on its own relaxed lattice, with a defect at (0.25, 0.25, 0.25) of the non-polar parent's rhombohedral cell, in a supercell of 220 sites, changing the defect"], "lab_check": "No measured barrier or binding energy was found, nor any directly measured wall energy, so those are unchecked. The main method met all three marks on walls' structure, which were set beforehand. Across LiNbO₃'s Y wall Nb's shift changes by 55.5 pm, against an imaged 55 (1% more), and goes from −90% to +90% in 4.8 Å, against 2.6 to 5.2 (arXiv:1807.06525). The Y wall is 11% lower than the X wall, and is the one that real domains favour (as quoted in arXiv:1611.02059).", "frame": "The wall lies in the xy plane, with the domain A above it and B below, and a step moves it upwards, so that B grows. From the non-polar parent, A's cations are shifted against its anions towards +x, and B's towards −x, and at a 90° wall both towards +z as well. A row is a line of atoms along x.", "meanings": "The binding energy is how far the lowest of the wall's places lies below the defect deep in the domain that it prefers. It's about zero or negative for a defect that repels the wall. The highest climb is the largest rise from any place to a later one as the wall passes, where steps beyond those calculated are taken to have the clean barrier.", "binding_energy_eV": {"r²SCAN+rVV10": 0.002, "r²SCAN": 0.003, "PBEsol": 0.0, "LDA": -0.003, "HSE06": 0.004}, "energy_deep_in_B_less_that_deep_in_A_eV": {"r²SCAN+rVV10": 0.0, "r²SCAN": 0.0, "PBEsol": 0.003, "LDA": 0.006, "HSE06": -0.001}, "clean_wall's_barrier_eV": {"r²SCAN+rVV10": 0.212, "r²SCAN": 0.214, "PBEsol": 0.172}, "barrier_of_the_step_through_the_defect_upwards_and_downwards_eV": {"r²SCAN+rVV10": [0.491, 0.538], "r²SCAN": [0.478, 0.53], "PBEsol": [0.404, 0.444], "HSE06": [0.445, 0.503]}, "highest_climb_to_pass_the_defect_upwards_and_downwards_eV": {"r²SCAN+rVV10": [0.6, 0.597], "r²SCAN": [0.588, 0.585], "PBEsol": [0.502, 0.499], "HSE06": [0.554, 0.55]}, "as_the_wall_passes": {"states": ["defect deep in A", "wall 3.9 Å below the defect", "top of band 1", "wall 1.3 Å below the defect", "top of band 2", "wall 1.3 Å above the defect", "top of band 3", "wall 3.8 Å above the defect", "defect deep in B"], "energies_eV": {"r²SCAN+rVV10": [0.0, -0.002, 0.22, 0.106, 0.597, 0.059, 0.247, 0.013, 0.0], "r²SCAN": [0.0, -0.003, 0.209, 0.107, 0.585, 0.055, 0.244, 0.012, 0.0], "PBEsol": [0.0, 0.0, 0.188, 0.098, 0.502, 0.058, 0.207, 0.015, 0.003], "LDA": [0.0, 0.003, 0.193, 0.094, 0.539, 0.063, 0.187, 0.023, 0.006], "HSE06": [0.0, -0.005, 0.192, 0.104, 0.549, 0.046, 0.24, 0.007, -0.001]}}, "in_r²SCAN+rVV10": {"clean_wall_energy_mJ_per_m2": 174, "single_domain": {"lattice_Å": {"a": 5.117, "c": 13.838}, "change_of_polarisation_as_the_wall_passes_by_Berry_phases_µC_per_cm2": 165.4}, "deep_in_A": {"Mg in place of Li": {"distances_to_the_nearest_counter_ions_Å": [2.02, 2.03, 2.03, 2.13, 2.13, 2.15], "Bader_charge": 1.76}, "furthest_move_of_a_host_atom": "O, by 0.09 Å"}, "deep_in_B": {"Mg in place of Li": {"distances_to_the_nearest_counter_ions_Å": [2.02, 2.03, 2.03, 2.13, 2.13, 2.15], "Bader_charge": 1.76}, "furthest_move_of_a_host_atom": "O, by 0.09 Å"}, "at_the_lowest_of_the_wall's_places": {"Mg in place of Li": {"distances_to_the_nearest_counter_ions_Å": [2.01, 2.03, 2.03, 2.11, 2.12, 2.17], "Bader_charge": 1.76}, "furthest_move_of_a_host_atom": "Nb, by 0.07 Å"}}, "from_the_last_filled_level_to_the_first_empty_one_on_the_k-mesh_deep_in_A_deep_in_B_and_at_the_lowest_place_eV": {"r²SCAN+rVV10": [3.62, 3.62, 3.58], "HSE06": [4.61, 4.61, 4.57], "with_the_walls_and_no_defect": {"r²SCAN+rVV10": 3.61, "HSE06": 4.6}}, "structure_in_r²SCAN+rVV10": {"about": "The atoms within 3.9 Å of the defect at the lowest of the wall's places, in Å from it.", "atoms": ["Mg 0.000 0.000 0.000", "O -0.762 -0.001 -1.861", "O -0.809 1.589 0.964", "O -0.787 -1.647 0.886", "O 1.484 1.200 -0.908", "O 1.456 0.139 1.541", "O 1.484 -1.447 -0.643", "Nb 2.975 -0.005 -0.016", "Nb 0.629 1.508 2.594", "Nb 0.628 -3.024 -0.008", "Nb 0.624 1.453 -2.666", "O -0.721 2.727 -1.628", "O -0.796 0.028 3.210", "O -0.778 -2.846 -1.572", "Nb -1.686 -1.493 2.574", "Nb -1.694 2.977 -0.041", "Nb -1.709 -1.510 -2.575", "O -3.063 1.491 -0.686", "O -3.099 -0.212 1.622", "O -3.091 -1.349 -1.023", "Li 2.222 2.892 -0.038", "Li 2.222 -1.476 2.536", "Li 2.237 -1.552 -2.532", "Li -2.335 1.391 -2.560", "Li -2.379 1.464 2.529", "Li -2.402 -2.969 -0.025", "O 1.518 2.990 1.876", "O 1.514 -3.168 1.639", "O 1.684 0.088 -3.507"]}, "run_times": ["r²SCAN+rVV10 relaxation of the unit cell in our DFT code, with starts or steps proposed by the learned potential PET-MAD, and its Berry phases (10 atoms): 77 s on 8 vCPUs (AMD EPYC).", "r²SCAN+rVV10 relaxations and elastic bands of a clean wall in our DFT code, with starts or steps proposed by the learned potential PET-MAD (110 atoms): 1,343 s on 8 vCPUs (AMD EPYC).", "r²SCAN+rVV10 single points in our DFT code, with a search for lower electronic states, 3 runs (110 to 220 atoms): 279 to 1,095 s each on 16 vCPUs (AMD EPYC).", "r²SCAN+rVV10 relaxations and elastic bands of the clean wall in the defect's cell, in our DFT code, with starts or steps proposed by the learned potential PET-MAD (220 atoms): 1,283 s on 32 vCPUs (AMD EPYC).", "r²SCAN+rVV10 relaxations of the defect with the wall at one place, in our DFT code, with starts or steps proposed by the learned potential PET-MAD, 6 runs (220 atoms): 134 to 174 s each on 16 vCPUs (AMD EPYC).", "r²SCAN+rVV10 relaxations in our DFT code, where the defect's forms at the wall's places differed, from each other's: 7 s on 16 vCPUs (AMD EPYC).", "r²SCAN+rVV10 elastic bands of one step of the wall, in our DFT code, with starts or steps proposed by the learned potential PET-MAD, 3 runs (220 atoms): 796 to 1,595 s each on 16 vCPUs (AMD EPYC).", "r²SCAN relaxation of the unit cell in our DFT code, with starts or steps proposed by the learned potential PET-MAD, and its Berry phases (10 atoms): 94 s on 8 vCPUs (AMD EPYC).", "r²SCAN single points in our DFT code, with a search for lower electronic states, 2 runs (220 atoms): 487 to 946 s each on 16 vCPUs (AMD EPYC).", "PBEsol relaxation of the unit cell in our DFT code, with starts or steps proposed by the learned potential PET-MAD, and its Berry phases (10 atoms): 50 s on 8 vCPUs (AMD EPYC).", "PBEsol single points in our DFT code, with a search for lower electronic states, 2 runs (220 atoms): 149 to 233 s each on 16 vCPUs (AMD EPYC).", "LDA relaxation of the unit cell in our DFT code, with starts or steps proposed by the learned potential PET-MAD, and its Berry phases (10 atoms): 43 s on 8 vCPUs (AMD EPYC).", "LDA single points in our DFT code, with a search for lower electronic states, 2 runs (220 atoms): 140 to 207 s each on 16 vCPUs (AMD EPYC).", "HSE06 relaxation of the unit cell in our DFT code, with starts or steps proposed by the learned potential PET-MAD (10 atoms): 138 s on 8 vCPUs (AMD EPYC).", "HSE06 single points in our DFT code, with a search for lower electronic states, 2 runs (220 atoms): 99 to 161 s each on one H200."]}